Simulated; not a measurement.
{"formula": "C14H28Cu2O20", "space_group": "P-1", "property": "surface energy and band edges", "of": {"face": "(0 1 1)", "termination": "H (out of H3O2), with half a plane of O at 0.61 Å, 2 H (out of H4O) at 1.05 Å, H at 1.20 Å, H2O (out of H4O) at 1.56 Å, half a plane of O at 1.86 Å, CuO at 2.01 Å, O at 2.16 Å, H at 2.40 Å, H2O2 (out of H3O2) at 2.58 Å and H at 2.90 Å beneath it as cut"}, "method": {"name": "r²SCAN+rVV10 on a slab, with HSE06 for the band edges that are marked so", "program": "dft", "known_error": "Magnets with a gap are untested, and on ten faces of other crystals ionisation energies were on average 0.8 eV too low in r²SCAN and 0.4 eV off in HSE06, and up to 1.7 and 1.1 too low."}, "notes": ["The slab was started in the crystal's magnetic order, and no other was tried at the face.", "The band edges are the crystal's own, and leave out the face's states in the gap.", "Layers, chains or molecules can stay where the learned potential left them, with forces under the limit, so the outer atoms' moves are unsure.", "The moments are sizes, for each element's outermost atoms, however deep those lie. Each is within a sphere whose radius is about 0.4 of its atom's shortest bond, so a change in that bond at the face changes the value by that alone.", "The cut isn't flat, but goes round some atoms.", "The cut breaks 2.4 Cu–O (2.26 Å) bonds per nm², besides 4.7 H···O (1.81 to 1.97 Å) hydrogen bonds, for the two new faces together.", "The slab's atoms weren't shaken in DFT, so any distortion that orders the orbitals at the face may have been missed. In our tests with a U on six faces whose ions have a choice of orbitals, shaking lowered two surface energies, by 12 and 23%.", "The slab is bare and stoichiometric. A learned potential (PET-OMat) chose its cut and starting positions, from which r²SCAN+rVV10 relaxed it, with its middle held. A reconstruction may have been missed.", "The remaining notes are on the crystal's structure and ground state.", "r²SCAN binds monovalent Cu in oxides too weakly against divalent Cu and the metal, by about 0.1 eV for each Cu atom in our test against measurement. So it makes Cu₂O unstable against CuO and Cu, though the real one is stable.", "Without a U, the gap in r²SCAN+rVV10 of a compound with moments on an open d shell can be several times too narrow.", "r²SCAN+rVV10 can choose the wrong magnetic order, or give one to a crystal that really has none."], "caution": "The crystal's structure or ground state is in some doubt; see the notes after the results.", "structure": {"cell": {"a": 7.166, "b": 8.143, "c": 9.439, "alpha": 83.87, "beta": 79.03, "gamma": 76.42}, "sites": [["Cu", "2i", 0.2109, 0.2045, 0.4143], ["H", "2i", -0.0373, 0.6109, 0.9186], ["H", "2i", 0.0736, 0.7248, 0.7169], ["H", "2i", 0.0886, 0.8919, 0.6164], ["H", "2i", 0.1034, 0.4938, 0.8058], ["H", "2i", 0.2105, 0.4931, 0.2719], ["H", "2i", 0.3107, 0.6398, 0.8959], ["H", "2i", 0.3469, 0.2575, 0.8649], ["H", "2i", 0.3882, 0.6719, 0.0303], ["H", "2i", 0.409, 0.113, 0.1005], ["H", "2i", 0.3806, 0.3609, 0.1839], ["H", "2i", 0.3429, 0.4696, 0.6151], ["H", "2i", 0.464, 0.58, 0.3202], ["H", "2i", 0.4845, 0.6919, 0.5875], ["H", "2i", 0.4694, 0.8485, 0.4678], ["C", "2i", 0.0178, 0.9588, 0.069], ["C", "2i", 0.1092, 0.1446, 0.8572], ["C", "2i", 0.1137, 0.2109, 0.7031], ["C", "2i", 0.1788, 0.983, 0.126], ["C", "2i", 0.2649, 0.8718, 0.2458], ["C", "2i", 0.2527, 0.1764, 0.9222], ["C", "2i", 0.287, 0.0957, 0.0561], ["O", "2i", 0.0534, 0.7817, 0.6213], ["O", "2i", 0.0956, 0.5864, 0.8679], ["O", "2i", 0.1166, 0.363, 0.6696], ["O", "2i", 0.132, 0.1027, 0.6099], ["O", "2i", 0.2501, 0.3751, 0.2486], ["O", "2i", 0.2912, 0.7139, 0.2363], ["O", "2i", 0.3222, 0.9397, 0.3383], ["O", "2i", 0.4156, 0.6789, 0.9251], ["O", "2i", 0.4313, 0.5159, 0.6566], ["O", "2i", 0.4725, 0.2001, 0.4461]], "relaxed_in": "r²SCAN+rVV10", "starting_structure": "a measured one from the Crystallography Open Database", "slab": {"atoms": 192, "thickness_A": 18.6, "surface_cell": {"a": 7.17, "b": 11.79, "gamma": 89.4}}}, "values": {"surface_energy_J_per_m2": 0.24, "ionisation_energy_eV": 5.9, "electron_affinity_eV": 4.39, "ionisation_energy_hse06_eV": 6.4, "electron_affinity_hse06_eV": 3.09, "gap_at_face_eV": 1.36, "empty_surface_states_below_conduction_bottom_eV": 0.15, "tensile_surface_stress_averaged_over_directions_N_per_m": 0.2, "outer_atoms_move_out_from_slab_middle_A": {"H": -0.49}, "moment_within_spheres_of_topmost_atoms_μB": {"Cu": 0.7}, "their_moment_within_spheres_in_the_crystal_μB": {"Cu": 0.73}}, "ground_state": {"method": "r²SCAN+rVV10", "program": "dft", "energy_above_hull_meV_per_atom": 99, "magnetic_order": "ferromagnetic", "kind_of_order_is_decided_in_this_method": false}, "notes_on_the_results": {"notes": ["The remaining notes are on the crystal's structure and ground state.", "The crystal's relaxation moved far from the starting structure.", "Its volume ends 11% smaller than in the measured structure from which it began. The calculation leaves out thermal and zero-point expansion.", "The magnetic order is undecided, since the lowest states are too close to rank with confidence.", "The gap depends on the order: in r²SCAN+rVV10 and on the same k-points, another state, with opposed spins and no net moment, has a gap that is 0.09 eV wider."]}, "run_times": {"this_property": ["The learned potential PET-OMat, first guess at the structure, which DFT may not use (64 atoms): 33 s on 4 vCPUs (AMD EPYC).", "The learned potential PET-OMat, screening and relaxations of candidate slabs, 6 runs: from 10 s (at most 96 atoms) to 41 min (at most 200 atoms, 14 faces) on 16 vCPUs (AMD EPYC), summing to 63 min.", "r²SCAN+rVV10 relaxation in a fixed cell, 8 runs (spin-polarised, cell with vacuum): from 2.1 min (128 atoms, 6 k-points, 13 steps) to 5.8 min (320 atoms, 3 k-points, 12 steps) on 16 vCPUs (AMD EPYC), summing to 24 min.", "r²SCAN+rVV10 single point, 14 runs (spin-polarised): from 12 s (64 atoms, 24 k-points) to 3.2 min (320 atoms, 6 k-points, cell with vacuum) on 16 vCPUs, summing to 16 min.", "r²SCAN+rVV10 single point with band energies, 5 runs (spin-polarised): from 17 s (64 atoms, 18 k-points, bands at 1 k-point) to 5.8 min (320 atoms, 6 k-points, bands at 11 k-points, cell with vacuum) on 16 vCPUs (AMD EPYC), summing to 16 min.", "HSE06 single point with band energies (64 atoms, 18 k-points, bands at 1 k-point, spin-polarised): 57 s on 32 vCPUs (AMD EPYC).", "HSE06 single point, 3 runs (128 atoms, 4 k-points, spin-polarised, cell with vacuum): 2.6 to 4.1 min each on 16 vCPUs (AMD EPYC), summing to 9.9 min.", "Together these used 35 vCPU-hours.", "These runs were for 4 cuts of its faces together."]}}